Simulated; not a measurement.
{"material": "amorphous La₃₈Nb₃₄Hf₂₈ oxide", "nominal_atomic_percent": {"Hf": 9.4, "La": 12.75, "Nb": 11.41, "O": 66.44}, "how_its_cells_were_made": "The learned potential PET-MAD-S 1.6 cooled 6 melts of about 99 atoms (starting temperature 4300 to 4500 K) at 94 to 98 K/ps, with its pressure corrected to DFT's, to 45% of their starting temperature, and then to 300 K in a few ps. VASP, in r²SCAN+rVV10 without spin, then relaxed each glass's atoms and volume at 0 K. Springs kept the hot anions from pairing. So fast a quench leaves more disorder than a real glass has, and the composition may really crystallise or unmix.", "cell": "Number 1 of 6. One cell's values scatter about the glass's.", "atoms_in_the_cell": {"Hf": 9, "La": 13, "Nb": 11, "O": 65}, "structure": {"method": "A learned potential's quench, last relaxed in r²SCAN+rVV10 by our DFT code.", "cubic_cell_side_angstrom": 11.167, "positions_angstrom": {"Hf": [[2.33, 2.27, 10.2], [4.85, 3.34, 1.76], [7.38, 0.75, 2.21], [5.31, 3.8, 8.75], [10.86, 4.46, 9.65], [5.81, 6.03, 11.1], [7.57, 3.11, 10.92], [10.96, 7.87, 10.23], [2.73, 5.84, 10.97]], "La": [[8.01, 6.04, 7.85], [10.7, 4.11, 5.81], [0.45, 0.11, 7.44], [2.46, 5.55, 3.7], [10.99, 2.45, 2.44], [10.53, 0.06, 10.98], [8.41, 8.32, 1.98], [10.63, 7.92, 5.56], [2.38, 6.17, 7.39], [6.66, 2.75, 5.41], [7.02, 9.69, 5.64], [4.78, 8.82, 1.91], [5.4, 0.64, 9.91]], "Nb": [[8.47, 9.64, 8.92], [4.97, 8.57, 9.38], [9.76, 11.02, 4.25], [1.19, 8.84, 2.48], [3.08, 2.1, 4.92], [10.83, 5.8, 1.86], [2.94, 0.82, 1.61], [8.65, 2.05, 7.89], [3.33, 9.8, 6.77], [5.75, 6.42, 5.11], [7.94, 4.25, 2.83]], "O": [[10.73, 1.39, 4.49], [6.71, 4.56, 1.2], [1.66, 8.88, 6.73], [6.58, 4.96, 4.15], [9.95, 10.42, 6.03], [8.93, 5.83, 2.65], [4.21, 5.29, 1.24], [1.52, 6.21, 1.39], [10.02, 7.05, 0.68], [8.74, 3.0, 1.52], [4.05, 10.34, 8.45], [8.88, 3.4, 4.15], [7.46, 1.09, 0.2], [11.13, 7.45, 3.11], [8.36, 3.68, 7.01], [2.18, 1.35, 3.38], [10.75, 4.39, 0.64], [3.88, 3.44, 3.66], [10.37, 2.02, 7.17], [3.94, 6.2, 5.42], [6.74, 10.08, 2.29], [1.0, 1.23, 0.9], [9.31, 3.12, 9.7], [4.71, 1.67, 5.66], [7.6, 0.98, 6.81], [4.2, 5.24, 9.62], [1.49, 6.94, 9.76], [6.53, 2.58, 2.89], [5.73, 4.57, 6.99], [7.93, 0.51, 4.26], [5.19, 9.73, 10.88], [6.86, 2.38, 8.96], [0.76, 1.4, 9.41], [9.96, 6.23, 9.4], [6.63, 7.37, 6.42], [0.27, 4.57, 3.31], [2.51, 0.3, 6.19], [6.62, 9.83, 8.56], [0.5, 4.62, 7.89], [2.71, 7.91, 3.1], [2.67, 10.13, 1.87], [2.99, 2.82, 1.06], [0.34, 9.99, 3.66], [0.42, 9.09, 0.71], [1.13, 6.15, 5.54], [6.91, 4.82, 9.8], [3.93, 7.94, 7.9], [10.89, 9.54, 9.15], [8.84, 8.46, 7.57], [3.79, 2.46, 8.84], [9.48, 6.09, 6.09], [6.38, 7.34, 9.47], [9.1, 0.27, 8.96], [1.67, 4.22, 10.28], [2.07, 3.38, 5.7], [6.52, 7.37, 1.15], [4.78, 1.03, 1.92], [5.94, 7.73, 3.86], [8.82, 9.06, 4.18], [8.82, 9.1, 10.66], [9.42, 0.18, 2.15], [3.22, 0.59, 10.86], [5.45, 2.88, 11.0], [4.1, 7.46, 10.86], [4.67, 9.6, 5.54]]}}, "density": {"method": "The volume that VASP's r²SCAN+rVV10 gave after the learned potential's quench.", "known_error": "It was 4% from the measured density (root mean square) in 45 oxide glasses and dense films.", "g_per_cm3": 6.53}, "thermal_conductivity": {"method": "Calculated by the harmonic theory of Allen and Feldman, in r²SCAN+rVV10 without spin, by our plane-wave PAW DFT code. That relaxed the cell's atoms again at its volume, to 0.003 eV/Å, and found its force constants by perturbation theory, at 500 eV and Γ. They were interpolated to 4×4×4 wavevectors, with the long-ranged forces of the Born charges. A mode's diffusivity sums its couplings to the others by the heat flux, and we gave that sum's delta function a Gaussian's standard deviation of 1 meV, which is four spacings of the lower half of the modes. The modes have Bose–Einstein statistics, and the structure is frozen at every temperature. Anharmonicity, the long free paths of sound waves, any electrons' heat and a film's interfaces are left out.", "known_error": "It usually reads low, and it failed its check on films. For about 55 bulk oxide glasses at room temperature, it gave a median 0.8 of the measured value, and 0.65 to 1.1 for eight in ten. About a quarter of those were measured as diffusivities, which we multiplied by our own heat capacities. For 19 oxide and nitride films the median was 0.8 too, but that range was 0.5 to 1.6, and it predicted the changes between one laboratory's films no better than assuming none. In–Zn and In–Ga–Zn oxides read 0.45 to 0.75, and no oxide of Hf or Zr could be checked. Other temperatures are nearly unchecked, and the cold values can be much lower still, as Si₃N₄'s was at 100 K.", "cautions": ["Some of these results are doubtful; see the notes after them."], "at_300_k_w_per_m_k": 0.746, "along_x_y_and_z_at_300_k_w_per_m_k": [0.776, 0.767, 0.694], "by_temperature_w_per_m_k": {"100 K": 0.405, "150 K": 0.538, "200 K": 0.632, "250 K": 0.698, "300 K": 0.746, "400 K": 0.805, "500 K": 0.838, "600 K": 0.857}, "notes_on_the_results": {"cautions": ["In this cell, some interpolated modes away from Γ are imaginary, and are left out."]}}, "dielectric_response": {"method": "Perturbation theory in r²SCAN+rVV10 by our DFT code, on a shifted 2×2×2 mesh, with the ions' part from the harmonic modes at Γ. One soft mode can dominate that part in a cell.", "known_error": "These weren't themselves checked against measurements. In 356 oxide cells both constants were a median 2% above those of a method in VASP, whose static constant erred by about 25% against measured oxides. That one was 1.6 to 1.8 times too high for five of nine films with much La or Zr, and only 0.4 to 0.6 of the four highest measured constants, those of Nb₂O₅, SrTa₂O₆, LaLuO₃ and a bismuth borate.", "electronic_dielectric_constant": 4.37, "static_dielectric_constant": 24.2, "mean_born_charges_e": {"Hf": 4.83, "La": 4.4, "Nb": 5.65, "O": -2.51}}, "run_times": ["r²SCAN+rVV10 relaxation, perturbation theory with a field and Allen–Feldman sums in our DFT code (98 atoms): 674 s on 16 vCPUs (AMD EPYC)."]}